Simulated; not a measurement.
{"formula": "ZnMnO3", "space_group": "Pnma", "property": "band gap", "method": {"name": "HSE06, without phonons or spin–orbit coupling", "program": "dft", "known_error": "In our tests on 44 magnetic insulators of 3d metals, HSE06 missed the measured gap, mostly an edge of absorption, by 0.7 eV on average, and was usually too wide."}, "notes": ["HSE06's band edges were sought on its k-mesh, at points where the ground state's bands lie at or near their edges, and where its own levels pointed to a narrower gap. So a place that symmetry doesn't fix is usually taken from those bands, and is only rough.", "Coordinates of k are in the reciprocal axes of the conventional cell.", "The remaining notes are on the crystal's structure and ground state.", "r²SCAN+U can choose the wrong magnetic order, or give one to a crystal that really has none."], "values": {"band_gap_eV": 2.15, "gap_type": "indirect", "valence_top_at": "near k = (0.25, 0, 0.48)", "conduction_bottom_at": "zone-boundary point k = (0.5, 0, 0.5)", "least_direct_gap_eV": 2.26, "least_direct_gap_at": "near k = (0.38, 0, 0.45)", "sizes_of_the_largest_moments_within_atomic_spheres_μB": {"Mn": 2.6}}, "structure": {"cell": {"a": 5.081, "b": 7.271, "c": 4.986}, "sites": [["Zn", "4c", 0.0453, 0.25, 0.4936], ["Mn", "4a", 0, 0, 0], ["O", "4c", 0.4402, 0.25, 0.6175], ["O", "8d", 0.1884, 0.562, 0.684]], "relaxed_in": "r²SCAN+U (U = 1.7 eV on Mn)", "starting_structure": "a calculated one from the Materials Project"}, "ground_state": {"method": "r²SCAN+U", "program": "dft", "energy_above_hull_meV_per_atom": 95, "band_gap_eV": 1.14, "magnetic_order": "antiferromagnetic"}, "notes_on_the_results": {"notes": ["The remaining notes are on the crystal's structure and ground state.", "Another structure of this formula, one from the Materials Project in space group R-3, lies 88 meV per atom below the crystal."]}, "run_times": {"this_property": ["HSE06 single point with band energies (20 atoms, 54 k-points, bands at 10 k-points, spin-polarised): 71 s on 16 vCPUs (Intel Xeon)."]}}